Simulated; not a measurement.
{"formula": "C10H8N2S2", "space_group": "P2_1/c", "property": "spin–orbit splittings at the band edges", "method": {"name": "r²SCAN with spin–orbit coupling", "program": "dft", "known_error": "In our tests on 11 semiconductors with no atom heavier than tellurium, r²SCAN's split-off energies were typically 5% under the measured ones (in Carrier and Wei, arXiv:cond-mat/0403409), while its gaps are usually too narrow, and its spin splittings have had only one test against measurement (Sakano et al., arXiv:1205.3005)."}, "notes": ["The bands, and so the gap, were made self-consistent with spin–orbit coupling, with no atom moved.", "The crystal has an inversion, which with time reversal keeps every level twofold, so no band's spins are split.", "Coordinates of k are in the reciprocal axes of the conventional cell.", "The remaining notes are on the crystal's structure and ground state.", "In a crystal of molecules, the gap in r²SCAN+rVV10 was typically 35 to 45% narrower than by G₀W₀ in our tests."], "caution": "The crystal's structure or ground state is in some doubt; see the notes after the results.", "structure": {"cell": {"a": 8.197, "b": 6.491, "c": 9.353, "beta": 112.56}, "sites": [["C", "4e", 0.0345, 0.2073, 0.4641], ["C", "4e", 0.0864, 0.6674, 0.9676], ["C", "4e", 0.1182, 0.0382, 0.4324], ["C", "4e", 0.2865, 0.7354, 0.8688], ["C", "4e", 0.4088, 0.6455, 0.3172], ["H", "4e", 0.0616, 0.1365, 0.9383], ["H", "4e", 0.36, 0.488, 0.2904], ["H", "4e", 0.4186, 0.7145, 0.2146], ["H", "4e", 0.4581, 0.1405, 0.0921], ["N", "4e", 0.1845, 0.6843, 0.4307], ["S", "4e", 0.2721, 0.0335, 0.3474]], "relaxed_in": "r²SCAN+rVV10", "starting_structure": "a measured one from the Crystallography Open Database"}, "values": {"r²SCAN_gap_without_the_coupling_eV": 2.96, "r²SCAN_gap_with_the_coupling_eV": 2.96, "valence_top_at": "zone-boundary point k = (0.5, 0.5, −0.5)", "conduction_bottom_at": "zone-boundary point k = (0, 0.5, 0.5)", "valence_spin_splitting_meV": 0, "valence_spin_splitting_coefficient_α_eV_Å": 0, "conduction_spin_splitting_meV": 0, "conduction_spin_splitting_coefficient_α_eV_Å": 0}, "ground_state": {"method": "r²SCAN+rVV10", "program": "dft", "energy_above_hull_meV_per_atom": 184, "magnetic_order": "none"}, "notes_on_the_results": {"notes": ["Without the coupling, neither edge is a threefold level that lies clear of the other bands, so no split-off energy is given.", "The remaining notes are on the crystal's structure and ground state.", "Its cell's c ends 7% shorter than in the measured structure from which it began. The calculation leaves out thermal and zero-point expansion."]}, "run_times": {"this_property": ["r²SCAN single point (44 atoms, 24 k-points): 15 s on 4 vCPUs (Intel Xeon).", "r²SCAN single point (44 atoms, 90 k-points): 23 s on 16 vCPUs (Intel Xeon).", "r²SCAN single point with band energies, 4 runs (44 atoms, 24 k-points): from 7 s (bands at 25 k-points) to 26 s (bands at 65 k-points) on 16 vCPUs, summing to 65 s.", "r²SCAN+SOC single point with band energies (44 atoms, 24 k-points, with a search for the band edges over many further k-points): 13 s on 16 vCPUs (AMD EPYC).", "Together these used 28 vCPU-minutes."]}}